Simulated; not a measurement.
{"material": "amorphous Sb₈Se₉₂", "family": "infrared chalcogenide glasses", "design": {"base": "Se", "second": "Sb", "second_percent": 8, "third": null, "third_percent": 0, "fourth": null, "fourth_percent": 0}, "nominal_atomic_percent": {"Sb": 8.0, "Se": 92.0}, "method": "One cell of this glass. A learned potential (a NEP) made a melt of about 100 atoms at 1400 K. The DFT code then cooled it on r²SCAN+rVV10's own forces, from 1200 to 300 K at 14 K/ps under 0.3 GPa, at Γ, with large-core PAW datasets, a cutoff of 300 eV, a smearing of 0.15 eV, steps of 10 fs and a loose convergence of the electrons. It then relaxed the atoms and the volume at 0 K, with its usual datasets. One cell's values scatter about the glass's. The load was chosen to bring six trial glasses near their measured densities when a learned potential cooled them. So fast a quench leaves more disorder than a real glass has, and the composition may really crystallise or unmix. The DFT code calculated the cells in r²SCAN+rVV10 at Γ, without spin. A cell counts as relaxed if no force is over 0.15 eV/Å. A learned potential proposes how the ions follow a strain or a field, and directions in which it slides are pinned. That can leave one cell's modulus a fifth too high. The moduli are Voigt's averages, an upper bound. Neighbours are counted within 0.4 Å of the sum of their covalent radii but not across four-membered rings, and their means are over the atoms. The mean bond length averages each kind of bond's median. The formation energy is from the elements' crystals, in the same build and at the same cutoff but on their own k-meshes, with no correction. The electrons' responses are plain r²SCAN's. ε∞ and the Born charges are by perturbation theory, on a shifted 2×2×2 mesh. The spectrum is the DFT code's, of independent electrons on a 2×2×2 mesh, with the empty bands raised by HSE06's shift. Tauc's line is fitted where α is 100,000 to 400,000 per cm. The index is at 1550 nm, from that spectrum alone. The index leaves out the defects' absorption, below the Tauc gap or under 0.25 eV in r²SCAN. From that cut up to the foot of the range of Tauc's fit, or to 0.2 eV above the cut if that is higher, ε₂ is capped by a curve of Tauc's form, (1 − cut/E)², which is scaled to meet the spectrum there, so that ε₂ falls to zero with no step. That shape is a choice. The cut, and the share of ε₂ that the cap keeps, are the whole glass's. A nearly gapless cell's index can be a fifth from the others'.", "check_against_measurements": "None of these values has been checked against measurements.", "atoms_in_the_cell": {"Sb": 8, "Se": 92}, "density_g_per_cm3": 4.336, "youngs_modulus_gpa": null, "mean_coordination": 2.08, "mean_bond_length_angstrom": 2.415, "formation_energy_ev_per_atom": 0.033, "static_dielectric_constant": 8.769, "refractive_index": 2.657, "tauc_gap_ev": 1.603, "bulk_modulus_gpa": null, "shear_modulus_gpa": null, "electronic_dielectric_constant": 7.237, "hse06_gap_between_levels_at_gamma_ev": 1.727, "failures": [], "structure_relaxed_by_dft": {"cubic_cell_side_angstrom": 14.667, "positions_angstrom": {"Sb": [[14.013, 12.005, 2.564], [14.548, 5.283, 0.729], [3.536, 4.362, 1.123], [9.746, 1.499, 8.199], [1.372, 0.5, 0.885], [3.32, 10.945, 0.59], [5.43, 9.535, 8.894], [4.693, 1.176, 9.052]], "Se": [[13.879, 8.814, 0.348], [7.384, 2.292, 14.579], [10.605, 11.331, 14.262], [2.16, 9.162, 6.747], [5.937, 3.452, 9.158], [6.966, 3.459, 7.012], [14.218, 12.308, 11.099], [8.001, 0.437, 4.857], [1.437, 7.106, 9.75], [7.035, 9.535, 5.05], [1.494, 1.159, 7.737], [14.301, 0.451, 4.729], [14.489, 4.132, 7.912], [5.789, 1.828, 13.056], [4.524, 0.112, 3.408], [0.197, 9.513, 2.345], [0.4, 14.04, 6.696], [3.523, 12.544, 10.075], [14.154, 7.531, 5.368], [7.611, 10.27, 12.388], [12.599, 10.82, 6.149], [0.509, 5.048, 11.929], [0.593, 3.841, 2.8], [5.517, 12.324, 6.683], [12.076, 13.043, 11.755], [10.363, 10.425, 5.531], [2.465, 12.691, 13.485], [6.607, 11.831, 4.685], [7.569, 6.464, 9.767], [4.868, 4.133, 12.54], [11.002, 13.86, 5.072], [12.24, 4.548, 4.254], [9.308, 8.176, 1.258], [10.122, 4.303, 5.209], [12.177, 1.239, 5.374], [14.251, 0.988, 10.296], [0.761, 9.033, 13.197], [1.578, 5.688, 7.869], [8.8, 3.993, 3.244], [3.848, 8.192, 3.098], [11.025, 13.736, 2.718], [10.248, 10.312, 1.686], [10.053, 2.58, 1.886], [0.614, 3.48, 13.665], [5.64, 7.583, 10.617], [1.609, 0.878, 11.511], [10.768, 12.753, 9.814], [9.149, 11.192, 7.411], [8.732, 0.822, 10.466], [10.713, 6.809, 14.659], [8.552, 12.125, 13.45], [13.098, 8.725, 7.101], [4.278, 9.142, 13.637], [6.174, 8.285, 3.245], [11.379, 7.527, 10.947], [6.404, 5.529, 13.5], [9.164, 9.502, 8.998], [6.353, 5.583, 6.283], [4.16, 4.576, 3.715], [11.6, 14.281, 8.23], [12.543, 5.499, 8.076], [8.466, 3.063, 11.253], [12.249, 4.014, 11.621], [6.177, 1.659, 4.015], [3.211, 12.76, 6.243], [9.228, 0.336, 1.875], [2.523, 10.817, 5.127], [13.961, 12.062, 14.65], [13.79, 14.384, 14.467], [5.836, 5.528, 1.177], [12.48, 1.682, 11.677], [1.617, 13.305, 2.687], [3.233, 10.224, 10.056], [11.158, 4.277, 9.523], [14.103, 1.944, 1.97], [11.128, 9.791, 10.417], [4.196, 8.068, 7.083], [7.709, 0.168, 7.227], [7.852, 6.984, 7.516], [5.686, 12.014, 0.965], [6.552, 9.133, 14.18], [12.551, 6.84, 3.799], [5.091, 14.278, 1.159], [2.615, 6.237, 11.561], [3.605, 1.528, 6.699], [9.762, 6.832, 12.492], [2.952, 6.443, 4.406], [9.451, 2.918, 13.312], [2.131, 6.519, 0.715], [14.181, 9.95, 11.435], [2.941, 2.539, 10.506], [4.398, 13.067, 12.19]]}}, "notes_on_the_results": {"why_null": "Values of youngs_modulus_gpa, bulk_modulus_gpa and shear_modulus_gpa that aren't known to be sound are left out."}, "run_times": ["melt and quench on a learned NEP in LAMMPS, and an anneal on PET-MAD-S 1.6, of which only 4 hot melts are used here, 6 runs (100 atoms): 858 to 1,110 s each on 4 vCPUs (AMD EPYC).", "r²SCAN+rVV10 dynamics in the DFT code, for one of a quench's four stages, 16 runs (100 atoms): 182 to 247 s each on one H100.", "r²SCAN+rVV10 relaxation, 4 runs (100 atoms): 149 to 364 s each on 8 vCPUs (AMD EPYC, Intel Xeon).", "r²SCAN optical spectrum and HSE06 levels in the DFT code, 4 runs (100 atoms): 214 to 378 s each on 16 vCPUs (AMD EPYC, Intel Xeon).", "r²SCAN+rVV10 elastic constants in the DFT code, with the ions' moves proposed by the learned potential PET-MAD-S 1.6, 4 runs (100 atoms): 185 to 394 s each on 16 vCPUs (AMD EPYC, Intel Xeon).", "r²SCAN response to a field in the DFT code, 4 runs (100 atoms): 20 to 34 s each on one H100.", "r²SCAN+rVV10 force constants in the DFT code, along moves proposed by the learned potential PET-MAD-S 1.6, 4 runs (100 atoms): 121 to 253 s each on 16 vCPUs (AMD EPYC, Intel Xeon)."]}